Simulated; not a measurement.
{"formula": "Ag2TaSe4", "space_group": "P-42m", "property": "orbital make-up of the electronic states", "method": {"name": "r²SCAN+rVV10, with Löwdin's projections of the states", "program": "our DFT code", "known_error": "In our tests on 61 crystals, our DFT code and VASP agreed within 0.05 eV on a centre and 1 point on a share nine times in ten, but another choice of orbitals often changes a share by 10 to 60% of itself, and typically moves a centre by 0.1 eV, or by 0.3 for an early metal's d and 0.7 for a metal's p."}, "notes": ["Our DFT code projects the states on free atoms' orbitals, made orthogonal by Löwdin's method, and our own script averages over energy, so counts and shares are approximate.", "A shell's centre is the mean energy of the middle 80% of its filled states, over all its element's atoms, and its marks are the means around their 10% and 90% points. Its count includes its share of the bonds, so a formally empty shell has one too.", "Energies are from the Fermi level, and states are counted down to −12 eV, or −17 for Ta 5d and Se 4p. A shell may have gaps between its marks, so its centre is a mean and needn't be a level. Weight in a distant band can pull a mark far out, and the centre too.", "Densities of states are of both spins, and are converged to about 5%, except beside narrow peaks and in dips. Those at the Fermi level are averaged over about 0.1 eV, so beside a steep edge they take in its tail.", "The rest of the states lies in shells that aren't named, such as most elements' outer s, or in no orbital, as between the atoms. Most metals' empty p shells aren't projected on, so their neighbours' counts and shares take in part of that weight.", "These states are calculated without spin–orbit coupling, which would split Se 4p and Ta 5d."], "values": {"filled_shells": {"Ag 4d": {"electrons_per_atom": 9.7, "centre_eV": -3.88, "lower_mark_eV": -4.8, "upper_mark_eV": -1.9}, "Ta 5d": {"electrons_per_atom": 3.8, "centre_eV": null, "lower_mark_eV": null, "upper_mark_eV": -1.3}, "Se 4p": {"electrons_per_atom": 4.5, "centre_eV": -2.34, "lower_mark_eV": -4.6, "upper_mark_eV": -0.3}}, "states_at_the_fermi_level_per_eV_per_atom": 0.79, "mean_states_per_eV_per_atom_in_ranges_from_the_fermi_level": {"−1.5 to 0 eV": 0.65, "−0.3 to 0 eV": 0.96, "0 to 0.3 eV": 0.46, "0 to 1.5 eV": 0.096}, "shares_at_the_fermi_level_percent": {"Se 4p": 79, "Ag 4d": 15, "Ta 5d": 3, "the rest": 3}, "states_at_the_fermi_level_per_eV_per_atom_of_its_element": {"Ag 4d": 0.43, "Ta 5d": 0.16, "Se 4p": 1.1}}, "structure": {"cell": {"a": 6.078, "c": 5.363}, "sites": [["Ag", "2e", 0.5, 0, 0], ["Ta", "1a", 0, 0, 0], ["Se", "4n", 0.225, 0.225, 0.273]], "relaxed_in": "r²SCAN+rVV10", "starting_structure": "a calculated one from the Alexandria database"}, "ground_state": {"method": "r²SCAN+rVV10", "program": "our DFT code", "energy_above_hull_meV_per_atom": 121, "magnetic_order": "none"}, "notes_on_the_results": {"notes": ["Part of Ta 5d lies far down, among the s bands, which pull its lower mark down to −8.1 eV, and can pull its centre too, which comes out at −2.67 eV, so neither is given as a value.", "Within 1.5 eV of the Fermi level the density of states, per eV and atom and averaged over about 0.1 eV, is highest (1.04) at −0.10 eV. It stays above half of that from −0.58 to +0.13 eV. Within 1.5 eV of the Fermi level it is lowest (0.000) at +1.30 eV."]}, "run_times": {"this_property": ["Our DFT code, r²SCAN+rVV10 single point with density of states (7 atoms, 252 k-points, 1,452-point k-mesh for the density of states): 15 s on 16 vCPUs (AMD EPYC)."]}}